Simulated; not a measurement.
{"formula": "Ru2MnSb", "space_group": "Fm-3m", "property": "magnetic moments under pressure", "method": {"name": "r²SCAN, from cells of slightly less and more volume with the shape and atoms relaxed, at 0 K", "program": "dft", "known_error": "In our tests of r²SCAN on three strongly magnetic metals, the net moment's fall with pressure was within 12% of the measured one in two of them, but three times too small in YFe₂, and in 29 crystals whose d ln m/d ln V was 1 or more, another meta-GGA found no magnetic order in half, and typically differed by a factor of two in the rest."}, "notes": ["The values leave out spin–orbit coupling.", "The remaining notes are on the crystal's structure and ground state.", "r²SCAN can give a metal moments that are too large, or that the real one lacks, and can choose the wrong order."], "caution": "The crystal's structure or ground state is in some doubt; see the notes after the results.", "values": {"log_moment_slope_with_log_volume": 0.52, "hydrostatic_bulk_modulus_GPa": 211}, "structure": {"cell": {"a": 6.21}, "sites": [["Ru", "8c", 0.25, 0.25, 0.25], ["Mn", "4a", 0, 0, 0], ["Sb", "4b", 0.5, 0.5, 0.5]], "relaxed_in": "r²SCAN", "starting_structure": "a calculated one from the Materials Project"}, "ground_state": {"method": "r²SCAN", "program": "dft", "energy_above_hull_meV_per_atom": 0, "magnetic_order": "antiferromagnetic"}, "notes_on_the_results": {"notes": ["With 2% less and more volume (steps of 0.02 in ln V), and the shape and atoms relaxed, in the same magnetic order, the pressure changes by +4.42 and −4.00 GPa, which is a bulk modulus of 211 GPa.", "The integral of the spin density's size, which is 1.16 μB per atom, changes by −1.03% when squeezed and by +1.05% when stretched, so d ln m/d ln V is 0.52.", "The remaining notes are on the crystal's structure and ground state.", "In its magnetic order, a distortion shifts atoms by up to 0.02 Å, which is averaged out in the structure that is given."]}, "run_times": {"this_property": ["r²SCAN relaxation in a fixed cell, 5 runs (8 atoms, 864 k-points, spin-polarised): from 8 s (1 step) to 11 s (2 steps) on 16 vCPUs (AMD EPYC), summing to 47 s."]}}